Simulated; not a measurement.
{"material": "amorphous As₄₅S₃₄Se₂₁", "family": "selector and phase-change alloys", "design": {"base": "As", "second": "Se", "second_percent": 21, "third": "S", "third_percent": 34, "fourth": null, "fourth_percent": 0}, "nominal_atomic_percent": {"As": 45.0, "S": 34.0, "Se": 21.0}, "method": "One cell of this glass, which learned potentials quenched from the melt and DFT then relaxed. One cell's values scatter about the glass's. The melts were cooled under a load, which was chosen to bring six trial glasses near their measured densities. So fast a quench leaves more disorder than a real glass has, and the composition may really crystallise or unmix. VASP then calculated the cells in r²SCAN+rVV10 at one k-point, without spin. A learned potential proposes how the ions follow a strain or a field, and directions in which it slides are pinned. That can leave one cell's modulus a fifth too high. The moduli are Voigt's averages, an upper bound. Neighbours are counted within 0.4 Å of the sum of their covalent radii but not across four-membered rings, and their means are over the atoms. The mean bond length averages each kind of bond's median. The formation energy is from the elements' crystals and molecules, with no correction. The electrons' responses are plain r²SCAN's. The spectrum is of independent electrons on a finer mesh, with the empty bands raised by HSE06's shift. Tauc's line is fitted where α is 100,000 to 400,000 per cm. The index is at 1550 nm, from that spectrum alone. The index leaves out the defects' absorption, below the Tauc gap or under 0.25 eV in r²SCAN. A nearly gapless cell's index can be a fifth from the others'.", "check_against_measurements": {"summary": "Against measurements on chalcogenide films and glasses, this method's mean error, and its root-mean-square error in a change, were: density 3% low and 4% (32 cases, and 1 with no value); Young's modulus 14% low and 20% (32 cases); index 7% high and 11% (18 cases); dielectric constant κ 4% high and 24% (8 cases, and 2 with no value); Tauc gap 22% low and 29% (27 cases). Over amorphous materials of all sorts, they were 1% high and 2% for 50 bond lengths, and 1% high and 13% for 53 coordination numbers. Between like materials the Tauc gap did no better than predicting no change. There were too few cases to judge dielectric constant κ. No formation energy or thermal conductivity was compared.", "properties": {"density": {"bar": "met", "least_change_taken_as_resolved": "10%"}, "Young's modulus": {"bar": "missed, with an error in a change of 20%, against a bar of 13% and 44% for predicting no change", "least_change_taken_as_resolved": "22%"}, "refractive index": {"bar": "missed, with an error in a change of 11%, against a bar of 3.5% and 22% for predicting no change", "least_change_taken_as_resolved": "13%"}, "mean bond length": {"bar": "missed, with an error in a change of 2.7% among films, against a bar of 2% and 22% for predicting no change", "least_change_taken_as_resolved": "4%"}, "mean coordination number": {"bar": "missed, with an error in a change of 13% (15% among films), against a bar of 10% and 69% for predicting no change", "least_change_taken_as_resolved": "17%"}}, "failed": {"Tauc gap, between like materials": "an error in a change of 29%, against a bar of 9% and 24% for predicting no change"}}, "atoms_in_the_cell": {"As": 44, "S": 33, "Se": 21}, "density_g_per_cm3": 3.777, "youngs_modulus_gpa": 16.8, "mean_coordination": 2.449, "mean_bond_length_angstrom": 2.355, "formation_energy_ev_per_atom": -0.049, "bulk_modulus_gpa": 14.009, "shear_modulus_gpa": 6.461, "failures": [], "structure_from_the_learned_potential": {"cubic_cell_side_angstrom": 13.779, "positions_angstrom": {"As": [[3.399, 4.851, 13.215], [10.544, 6.45, 7.167], [10.572, 5.052, 2.719], [12.804, 0.384, 1.244], [7.612, 8.589, 5.434], [12.771, 7.577, 9.574], [9.15, 2.089, 2.239], [7.642, 13.014, 9.976], [2.392, 1.227, 13.754], [4.805, 8.53, 7.602], [5.914, 10.098, 10.853], [0.881, 10.551, 4.6], [7.114, 6.254, 8.913], [0.29, 7.361, 5.89], [8.721, 11.748, 12.728], [1.966, 3.83, 2.402], [9.314, 11.989, 5.186], [1.842, 7.111, 11.344], [9.639, 0.754, 10.181], [7.667, 9.823, 0.145], [12.011, 9.852, 10.16], [5.927, 12.715, 5.257], [10.628, 7.852, 0.918], [4.589, 12.641, 9.004], [12.769, 10.444, 0.08], [3.307, 13.098, 2.792], [6.271, 3.395, 0.589], [10.222, 3.695, 8.959], [12.997, 13.311, 9.963], [4.304, 9.057, 1.774], [12.117, 10.657, 6.844], [3.332, 1.345, 6.123], [9.619, 12.603, 1.128], [5.312, 7.963, 4.525], [5.494, 10.933, 0.582], [1.122, 12.568, 6.173], [0.929, 4.051, 6.213], [0.337, 5.812, 2.416], [1.448, 11.678, 11.766], [0.195, 3.76, 9.669], [12.187, 1.6, 4.182], [8.1, 4.908, 12.041], [3.149, 2.007, 10.106], [0.311, 11.069, 9.64]], "S": [[13.368, 6.529, 11.475], [7.051, 13.177, 12.174], [1.978, 12.084, 1.528], [9.697, 1.654, 8.106], [12.174, 13.298, 3.244], [13.448, 13.0, 12.215], [12.551, 5.093, 3.898], [1.706, 0.408, 4.627], [3.815, 1.288, 1.716], [10.858, 0.315, 0.011], [2.861, 5.197, 10.825], [6.523, 5.525, 13.57], [1.086, 2.155, 10.993], [12.642, 8.671, 1.523], [1.509, 3.454, 0.131], [11.295, 9.666, 12.289], [0.966, 9.82, 13.021], [10.833, 12.635, 9.883], [12.443, 10.127, 4.682], [3.787, 5.036, 2.019], [7.953, 0.136, 1.977], [9.896, 10.608, 6.902], [12.59, 2.491, 2.107], [4.375, 9.926, 3.885], [6.933, 9.309, 7.507], [2.356, 6.808, 13.551], [0.616, 2.455, 7.78], [7.767, 13.048, 6.488], [4.357, 12.049, 6.781], [11.592, 4.44, 7.302], [4.35, 8.822, 9.823], [4.363, 10.463, 12.466], [2.616, 13.674, 9.343]], "Se": [[8.194, 2.696, 12.974], [7.953, 10.473, 3.906], [10.432, 6.966, 9.536], [5.387, 1.299, 4.958], [3.223, 3.638, 5.516], [7.235, 8.427, 12.035], [1.55, 9.287, 6.567], [9.8, 7.297, 3.143], [6.836, 4.174, 10.112], [6.032, 0.782, 9.038], [5.069, 6.117, 7.698], [6.175, 7.611, 2.316], [1.759, 6.933, 4.018], [11.878, 2.966, 10.6], [8.315, 5.532, 6.931], [1.469, 6.001, 7.524], [11.22, 5.536, 0.449], [9.84, 2.008, 4.571], [12.595, 13.067, 6.656], [4.236, 1.568, 12.225], [7.292, 3.52, 2.782]]}}, "structure_relaxed_by_dft": {"cubic_cell_side_angstrom": 13.827, "positions_angstrom": {"As": [[3.522, 4.771, 13.394], [10.536, 6.503, 7.505], [10.502, 5.178, 2.922], [12.95, 0.423, 0.971], [7.288, 8.738, 5.527], [12.793, 7.372, 9.913], [9.372, 1.691, 2.163], [7.735, 13.124, 10.046], [2.608, 1.157, 13.633], [4.636, 8.865, 7.801], [5.885, 10.254, 11.16], [0.674, 10.569, 4.349], [7.092, 6.607, 9.19], [0.146, 7.364, 5.636], [8.717, 11.532, 12.638], [1.974, 3.641, 2.409], [9.238, 12.033, 5.011], [1.889, 6.95, 11.505], [9.824, 0.659, 10.152], [7.513, 9.843, 0.297], [11.877, 9.638, 10.357], [5.957, 13.066, 5.033], [10.74, 8.148, 1.346], [4.872, 12.751, 8.787], [12.999, 10.431, 0.127], [3.373, 13.199, 2.786], [6.586, 3.168, 0.471], [10.292, 3.545, 8.964], [13.102, 13.097, 9.925], [4.07, 9.51, 1.739], [12.034, 10.762, 6.719], [3.258, 1.426, 6.126], [9.937, 12.298, 0.889], [4.922, 8.228, 4.609], [5.589, 11.304, 0.797], [1.108, 12.541, 5.968], [0.781, 4.089, 6.216], [0.301, 5.606, 2.326], [1.538, 11.299, 11.511], [0.275, 3.662, 9.707], [12.432, 1.639, 3.928], [8.19, 5.181, 12.286], [3.195, 1.857, 10.03], [0.093, 10.746, 9.551]], "S": [[13.453, 6.444, 11.84], [7.436, 13.374, 12.304], [2.108, 12.093, 1.515], [9.998, 1.477, 8.053], [12.423, 13.342, 2.951], [13.806, 12.812, 12.128], [12.601, 4.837, 3.854], [1.714, 0.456, 4.542], [3.991, 1.215, 1.587], [10.996, 0.078, 13.572], [2.879, 5.038, 10.989], [6.69, 5.427, 0.16], [1.12, 1.932, 10.919], [12.93, 8.685, 1.626], [1.643, 3.338, 0.086], [11.356, 9.628, 12.55], [1.068, 9.667, 13.042], [10.926, 12.505, 9.954], [12.268, 10.263, 4.545], [3.824, 4.824, 2.11], [8.281, 13.501, 1.951], [9.807, 10.807, 6.843], [12.582, 2.508, 1.818], [4.047, 10.214, 3.921], [6.745, 9.645, 7.577], [2.462, 6.719, 13.722], [0.533, 2.454, 7.765], [7.825, 13.374, 6.224], [4.378, 12.397, 6.55], [11.477, 4.434, 7.256], [4.093, 9.503, 9.929], [4.513, 11.31, 12.634], [2.826, 13.51, 9.394]], "Se": [[8.596, 2.879, 12.921], [7.647, 10.559, 3.956], [10.491, 6.606, 9.924], [5.305, 1.592, 4.955], [3.084, 3.75, 5.561], [6.472, 8.366, 12.551], [1.354, 9.326, 6.333], [10.137, 7.464, 3.597], [6.779, 4.551, 10.405], [6.225, 0.921, 9.067], [4.977, 6.472, 8.091], [5.746, 7.807, 2.388], [1.697, 6.881, 3.855], [11.975, 2.946, 10.653], [8.246, 5.79, 7.206], [1.24, 6.114, 7.443], [10.974, 5.832, 0.647], [10.098, 1.822, 4.472], [12.68, 13.15, 6.534], [4.409, 1.64, 12.115], [7.469, 3.017, 2.72]]}}, "run_times": ["melt and quench on a learned NEP in LAMMPS, and an anneal on PET-MAD-S 1.6, 6 runs (98 to 102 atoms): 1,159 to 1,273 s each on 4 vCPUs (AMD EPYC).", "r²SCAN+rVV10 relaxation in VASP, 6 runs (98 to 102 atoms): 500 to 2,046 s each on 16 vCPUs (AMD EPYC).", "r²SCAN response to a field in VASP, 4 runs (98 to 102 atoms): 1,562 to 3,078 s each on 16 vCPUs (AMD EPYC).", "r²SCAN+rVV10 force constants in VASP, 4 runs (98 to 102 atoms): 478 to 839 s each on 16 vCPUs (AMD EPYC, Intel Xeon).", "r²SCAN+rVV10 elastic constants in VASP, 6 runs (98 to 102 atoms): 805 to 995 s each on 16 vCPUs (AMD EPYC).", "HSE06 levels in VASP, 4 runs (98 to 102 atoms): 187 to 230 s each on 16 vCPUs (AMD EPYC).", "r²SCAN optical spectrum in VASP, 4 runs (98 to 102 atoms): 520 to 703 s each on 16 vCPUs (AMD EPYC)."]}